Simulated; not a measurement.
{"subject": "Diffusion of the Ti interstitial along the Σ5 (310)[001] symmetric tilt boundary of TiN (rock salt)", "series": ["Interstitials diffusing along the Σ5 (310)[001] symmetric tilt boundary of TiN (rock salt), in which the moving element changes", "Diffusion of the Ti interstitial along grain boundaries of TiN (rock salt), in which the boundary changes"], "method": "Plane-wave PAW r²SCAN, at a cutoff of 510 eV, with no spin–orbit coupling, zero-point energy, tunnelling or entropy. The periodic cell has 152 sites and one defect, 7.9 Å from its images. Its size is fixed, as are the atoms at its second boundary, 13.4 Å away. The perfect crystal's cell has 128 sites, and meshes that are about as dense. The perfect crystal's lowest form was also relaxed in r²SCAN in a cell of 432 sites. That changes its lowest energy by -0.22 eV in r²SCAN, and the segregation energies count from there. PBEsol and RPBE take r²SCAN's change. The perfect crystal's barriers are still the smaller cell's. A learned potential proposed the defect's forms and the hops between them, some of several atoms at once, within about 4.5 Å of the boundary. An optimiser of ours then relaxed on r²SCAN's forces the forms that might be lowest, and the forms and saddles of the lowest routes, aiming at 0.03 eV/Å, on 6 k-points and with a Gaussian smearing of 0.25 eV. Those runs had no spin. Hops in which atoms pass from site to site in a ring round the cell were left out. Each relaxed hop was traced from end to end, in steps that move no atom by more than about 1 Å, so a short one may have no points but its ends and its top. No frequencies were calculated. Each energy is a single point on 36 k-points, with a search for lower electronic states, extrapolated from a smearing of 0.15 eV. There the program solves a few k-points and interpolates to the rest, and the search's trials take a coarser mesh. The other methods are such single points on r²SCAN's deciding structures, on 36 k-points, scaled to their own volume of TiN: PBEsol (480 eV, lengths × 0.9931) and RPBE (480 eV, lengths × 1.01). Lengths, charges and moments are r²SCAN's. A route is a chain of hops that carries the defect on without end, at least partly along the named direction, and its migration barrier is its highest point over that defect's lowest form. Of the host's atoms only Ti was sent from site to site, so forms and routes with antisites weren't sought, though any that turned up count. They could raise or lower the barrier. The clean boundary has the crystal's composition, and a strongly bound defect may mean that a real one doesn't. Each migration barrier counts from the lowest state in its own cell, so where the boundary binds the mover it can have a higher one than the crystal and still carry more.", "known_errors": "In random cases without a gap, a second search, twice as hard and on another potential, changed the easiest direction's value by 0.03 eV on average (2% of the mean value), and by over 0.1 eV in 4 of 32, and the other direction's by 0.02 eV on average (1% of the mean value), and by over 0.1 eV in 3 of 32. In tests, mostly of metals' grain boundaries, a new search in a cell of about twice the area changed the easiest direction's value by 0.15 eV on average (8% of the mean value), and by over 0.1 eV in 7 of 12, and the other direction's by 0.13 eV on average (6% of the mean value), and by over 0.1 eV in 3 of 11. One ordered boundary or interface at 0 K isn't a real one, which is more disordered and has many routes. ", "lab_check": "Too few measurements could be compared to pass or fail our migration barriers in conducting compounds. The mean error of r²SCAN was 1.56 eV for 3 loosely measured activation energies of guests in films of TiN (205% of their size, with all of ours too high). Such measurements disagree widely, and a film may have open gaps between its grains.", "clean_boundary": {"method": "r²SCAN", "crystal": "rock salt", "sigma": 5, "disorientation_deg": 36.87, "energy_J_m2": 1.994, "excess_volume_A": 0.64, "work_of_separation_J_m2": 2.0, "roomiest_hole_radius_A": 2.1, "roomiest_hole_radius_in_the_bulk_A": 1.83, "repeat_in_coincidence_cells": 1, "found_by": "A search of 609 trials on interatomic potentials, ranked by the learned PET-MAD, varied the grains' slide, the boundary's number of atoms and its repeat, at the crystal's composition. r²SCAN relaxed the lowest candidates, and this is the lowest of those that ended soundly, or the simplest that ties with it. Another form lies within 3% of its energy."}, "doubts": ["Some of these results are doubtful; see the notes after them."], "in_the_perfect_crystal": [{"defect": "the Ti interstitial", "searched": {"PET-MAD": {"starts": 39, "forms": 3, "paths": 180}, "r²SCAN": {"forms": 3, "paths": 6, "further_tops_looked_at": 12}}, "forms": [{"form": "A", "Ti_atom_farthest_off_a_site": {"neighbours_A": {"N": [1.9, 1.9, 1.9, 1.91], "Ti": [2.27, 2.28, 2.28, 2.28]}, "next_atom_beyond_those_A": 3.55, "Voronoi_volume_A3": 7.6, "from_the_nearest_Ti_site_A": 1.82, "Bader_charge_e": 1.38}, "host_atoms_well_off_their_sites": 1, "over_the_lowest_form_eV": {"r²SCAN": 0.0}}, {"form": "B", "Ti_atom_farthest_off_a_site": {"neighbours_A": {"N": [1.92, 1.92, 1.92], "Ti": [1.95]}, "next_atom_beyond_those_A": 2.47, "Voronoi_volume_A3": 9.2, "from_the_nearest_Ti_site_A": 0.98, "Bader_charge_e": 1.12, "moment_muB": 0.16}, "host_atoms_well_off_their_sites": 2, "over_the_lowest_form_eV": {"r²SCAN": 0.07}}], "main_hops": [{"hop": 1, "between_forms": ["A", "B"], "atoms_that_move_A": [["Ti", 0.85]], "Ti_at_the_top": {"neighbours_A": {"N": [1.9, 1.9, 1.91, 2.13], "Ti": [2.09, 2.34, 2.36, 2.36]}, "next_atom_beyond_those_A": 3.25, "Voronoi_volume_A3": 8.2, "Bader_charge_e": 1.27}, "top_over_its_two_ends_eV": {"r²SCAN": [0.16, 0.09]}, "top_over_the_lowest_form_eV": {"r²SCAN": 0.16}}], "lowest_route_in_any_direction": {"hops_in_a_repeat": 4, "repeat_A": 5.98, "highest_hop": 1, "migration_barrier_eV": {"r²SCAN": 0.16, "PBEsol": 0.09, "RPBE": 0.15}}}], "at_the_boundary": [{"defect": "the Ti interstitial", "searched": {"PET-MAD": {"starts": 91, "forms": 20, "paths": 1872}, "r²SCAN": {"forms": 10, "paths": 16, "further_tops_looked_at": 50}}, "forms": [{"form": "A", "Ti_atom_farthest_off_a_site": {"height_A": 0.59, "neighbours_A": {"N": [1.83, 1.91, 1.97]}, "next_atom_beyond_those_A": 2.41, "Voronoi_volume_A3": 10.6, "from_the_nearest_Ti_site_A": 1.87, "Bader_charge_e": 1.17}, "host_atoms_well_off_their_sites": 1, "over_the_lowest_form_eV": {"r²SCAN": 0.0}}, {"form": "B", "Ti_atom_farthest_off_a_site": {"height_A": 0.64, "neighbours_A": {"N": [1.8, 1.87, 1.96]}, "next_atom_beyond_those_A": 2.52, "Voronoi_volume_A3": 10.9, "from_the_nearest_Ti_site_A": 1.99, "Bader_charge_e": 1.03}, "host_atoms_well_off_their_sites": 4, "over_the_lowest_form_eV": {"r²SCAN": 0.77}}, {"form": "C", "Ti_atom_farthest_off_a_site": {"height_A": 0.64, "neighbours_A": {"N": [1.8, 1.88, 1.97]}, "next_atom_beyond_those_A": 2.49, "Voronoi_volume_A3": 10.9, "from_the_nearest_Ti_site_A": 1.98, "Bader_charge_e": 1.13}, "host_atoms_well_off_their_sites": 3, "over_the_lowest_form_eV": {"r²SCAN": 0.81}}, {"form": "D", "Ti_atom_farthest_off_a_site": {"height_A": 0.4, "neighbours_A": {"N": [1.95, 2.0, 2.05, 2.27, 2.33], "Ti": [2.31]}, "next_atom_beyond_those_A": 2.69, "Voronoi_volume_A3": 9.6, "from_the_nearest_Ti_site_A": 1.66, "Bader_charge_e": 1.41}, "host_atoms_well_off_their_sites": 3, "over_the_lowest_form_eV": {"r²SCAN": 0.83}}, {"form": "E", "Ti_atom_farthest_off_a_site": {"height_A": 0.54, "neighbours_A": {"N": [1.86, 1.97, 1.98, 2.0]}, "next_atom_beyond_those_A": 2.38, "Voronoi_volume_A3": 9.8, "from_the_nearest_Ti_site_A": 1.8, "Bader_charge_e": 1.5}, "host_atoms_well_off_their_sites": 2, "over_the_lowest_form_eV": {"r²SCAN": 0.92}}, {"form": "F", "Ti_atom_farthest_off_a_site": {"height_A": 1.0, "neighbours_A": {"N": [1.93, 1.94, 2.11]}, "next_atom_beyond_those_A": 2.59, "Voronoi_volume_A3": 11.7, "from_the_nearest_Ti_site_A": 1.91, "Bader_charge_e": 0.83}, "host_atoms_well_off_their_sites": 5, "over_the_lowest_form_eV": {"r²SCAN": 1.04}}, {"form": "G", "Ti_atom_farthest_off_a_site": {"height_A": 0.66, "neighbours_A": {"N": [1.79, 1.87, 1.92]}, "next_atom_beyond_those_A": 2.51, "Voronoi_volume_A3": 10.8, "from_the_nearest_Ti_site_A": 2.04, "Bader_charge_e": 1.12}, "host_atoms_well_off_their_sites": 4, "over_the_lowest_form_eV": {"r²SCAN": 1.12}}, {"form": "H", "Ti_atom_farthest_off_a_site": {"height_A": 0.71, "neighbours_A": {"N": [1.89, 2.05, 2.06]}, "next_atom_beyond_those_A": 2.33, "Voronoi_volume_A3": 10.6, "from_the_nearest_Ti_site_A": 2.11, "Bader_charge_e": 1.45}, "host_atoms_well_off_their_sites": 2, "over_the_lowest_form_eV": {"r²SCAN": 2.28}}], "main_hops": [{"hop": 1, "between_forms": ["A", "A"], "atoms_that_move_A": [["Ti", 2.71], ["Ti", 2.0]], "Ti_at_the_top": {"height_A": 0.87, "neighbours_A": {"N": [1.79, 1.88, 2.12]}, "next_atom_beyond_those_A": 2.53, "Voronoi_volume_A3": 11.4, "Bader_charge_e": 1.35}, "top_over_its_two_ends_eV": {"r²SCAN": [2.28, 2.28]}, "top_over_the_lowest_form_eV": {"r²SCAN": 2.28}}, {"hop": 2, "between_forms": ["H", "A"], "atoms_that_move_A": [["Ti", 2.1]], "Ti_at_the_top": {"height_A": 1.23, "neighbours_A": {"N": [1.9, 2.28, 2.29, 2.29], "Ti": [2.52, 2.6]}, "next_atom_beyond_those_A": 2.66, "Voronoi_volume_A3": 11.1, "Bader_charge_e": 1.47}, "top_over_its_two_ends_eV": {"r²SCAN": [0.6, 2.88]}, "top_over_the_lowest_form_eV": {"r²SCAN": 2.88}}], "lowest_route_along_[001]": {"hops_in_a_repeat": 2, "repeat_A": {"[001]": 4.23, "[1-30]": 0.0}, "highest_hop": 2, "migration_barrier_eV": {"r²SCAN": 2.88, "PBEsol": 2.92, "RPBE": 2.79}}, "lowest_route_along_[1-30]": {"hops_in_a_repeat": 2, "repeat_A": {"[001]": 0.0, "[1-30]": 6.69}, "highest_hop": 1, "migration_barrier_eV": {"r²SCAN": 2.28, "PBEsol": 2.53, "RPBE": 2.14}}}], "result": {"in the perfect crystal": {"migration_barrier_eV": {"r²SCAN": 0.16, "PBEsol": 0.09, "RPBE": 0.15}}, "along [001]": {"migration_barrier_eV": {"r²SCAN": 2.88, "PBEsol": 2.92, "RPBE": 2.79}}, "along [1-30]": {"migration_barrier_eV": {"r²SCAN": 2.28, "PBEsol": 2.53, "RPBE": 2.14}}, "segregation_energy_eV_negative_if_bound": {"r²SCAN": -7.51, "PBEsol": -7.73, "RPBE": -7.09}, "easiest_top_over_the_lowest_state_in_the_perfect_crystal_eV": {"r²SCAN": -5.24, "PBEsol": -5.21, "RPBE": -4.95}, "easiest_direction_less_the_perfect_crystal_eV": {"r²SCAN": 2.12, "PBEsol": 2.44, "RPBE": 1.98}, "agreement": "The methods agree on the sign. In r²SCAN, PBEsol and RPBE the migration barrier is higher along the boundary. They span 0.46 eV, or 19% of the largest.", "with_the_segregation_energy_counted": {"about": "That difference plus the segregation energy is the change in the activation energy of the flux that this defect carries, while it's dilute and in equilibrium with the perfect crystal. A strongly bound one soon fills its sites, and then gains less. Another defect may carry more.", "easiest_direction_less_the_perfect_crystal_eV": {"r²SCAN": -5.39, "PBEsol": -5.3, "RPBE": -5.11}, "agreement": "The methods agree on the sign. In r²SCAN, PBEsol and RPBE that flux has a lower activation energy along the boundary. They span 0.28 eV, or 5% of the largest."}, "log10_rates": {"about": "The common logarithm of (kT/h) exp(−E/kT), per second, with that migration barrier as E. The prefactor is assumed, and entropies and correlation are left out, so it may be off by a few powers of ten. It's for a defect that is already there.", "at_100_C": {"easiest direction": {"r²SCAN": -17.9, "PBEsol": -21.3, "RPBE": -16.0, "spread": 5.3}, "perfect crystal": {"r²SCAN": 10.7, "PBEsol": 11.7, "RPBE": 10.9, "spread": 1.0}}, "at_400_C": {"easiest direction": {"r²SCAN": -3.9, "PBEsol": -5.8, "RPBE": -2.9, "spread": 2.9}, "perfect crystal": {"r²SCAN": 11.9, "PBEsol": 12.5, "RPBE": 12.0, "spread": 0.6}}}}, "structures": {"of": "the Ti interstitial, at the boundary, relaxed in r²SCAN", "cell_A": [[4.2322, 6.6917, 0.0], [-4.2322, 6.6917, 0.0], [0.0, 0.0, 26.7021]], "boundary_at_z_A": 13.35, "symbols": "N N N N N N N N Ti Ti Ti Ti Ti Ti Ti Ti N N N N N N N N N N N N N N N N N N N N N N N N N N N N N N N N N N N N N N N N N N N N N N N N N N N N N N N N N N N N N N N N N N N N Ti Ti Ti Ti Ti Ti Ti Ti Ti Ti Ti Ti Ti Ti Ti Ti Ti Ti Ti Ti Ti Ti Ti Ti Ti Ti Ti Ti Ti Ti Ti Ti Ti Ti Ti Ti Ti Ti Ti Ti Ti Ti Ti Ti Ti Ti Ti Ti Ti Ti Ti Ti Ti Ti Ti Ti Ti Ti Ti Ti Ti Ti Ti Ti Ti Ti Ti Ti Ti", "lowest_form_A": [[2.12, 6.31, 0.65], [0.0, 4.24, 1.18], [0.0, 0.9, 25.52], [2.12, 2.97, 26.06], [2.12, 13.0, 0.65], [0.0, 10.93, 1.18], [0.0, 7.59, 25.52], [2.12, 9.66, 26.06], [0.0, 6.26, 0.69], [2.12, 4.11, 1.06], [2.12, 0.76, 25.64], [0.0, 2.92, 26.01], [0.0, 12.96, 0.69], [2.12, 10.8, 1.06], [2.12, 7.46, 25.64], [0.0, 9.61, 26.01], [2.12, 2.34, 2.09], [0.0, 0.32, 2.57], [2.12, 4.99, 3.26], [0.0, 3.0, 3.99], [2.12, 0.97, 4.63], [0.0, 5.65, 5.29], [2.12, 3.67, 5.98], [-0.0, 1.65, 6.63], [2.12, 6.32, 7.28], [-0.0, 4.33, 7.98], [2.12, 2.31, 8.6], [0.0, 0.29, 9.27], [2.12, 5.02, 10.02], [-0.01, 2.98, 10.68], [2.12, 0.91, 11.11], [0.0, 5.71, 12.14], [2.12, 3.69, 12.65], [2.12, 0.34, 14.08], [0.02, 2.48, 14.62], [2.12, 4.43, 15.51], [-0.0, 6.39, 15.99], [2.12, 1.68, 16.77], [-0.0, 3.7, 17.43], [2.12, 5.74, 18.06], [-0.01, 1.04, 18.73], [2.12, 3.03, 19.44], [-0.0, 5.04, 20.07], [2.12, 0.36, 20.7], [0.0, 2.35, 21.41], [2.12, 4.35, 22.07], [-0.0, 6.37, 22.7], [2.12, 1.67, 23.44], [0.0, 3.68, 24.13], [2.12, 5.7, 24.61], [2.12, 9.03, 2.09], [-0.0, 7.01, 2.57], [2.12, 11.68, 3.26], [0.0, 9.69, 3.99], [2.12, 7.66, 4.63], [0.0, 12.34, 5.29], [2.12, 10.36, 6.0], [0.0, 8.34, 6.63], [2.12, 13.01, 7.27], [0.0, 11.02, 7.98], [2.12, 9.0, 8.64], [-0.0, 6.98, 9.27], [2.12, 11.67, 10.03], [0.01, 9.67, 10.68], [2.12, 7.63, 11.22], [-0.0, 12.4, 12.14], [2.12, 10.32, 12.71], [2.12, 7.09, 13.99], [-0.02, 9.17, 14.62], [2.12, 11.06, 15.49], [0.0, 13.08, 15.99], [2.12, 8.41, 16.68], [0.0, 10.4, 17.43], [2.12, 12.41, 18.06], [0.01, 7.73, 18.73], [2.12, 9.72, 19.42], [0.0, 11.73, 20.07], [2.12, 7.05, 20.71], [0.0, 9.04, 21.41], [2.12, 11.04, 22.08], [0.0, 13.06, 22.7], [2.12, 8.36, 23.44], [-0.0, 10.37, 24.13], [2.12, 12.39, 24.62], [-0.0, 2.38, 2.13], [2.12, 0.34, 2.56], [0.0, 5.0, 3.28], [2.12, 3.02, 4.02], [0.0, 0.94, 4.62], [2.12, 5.68, 5.32], [-0.01, 3.65, 5.95], [2.12, 1.65, 6.64], [0.0, 6.33, 7.3], [2.12, 4.31, 7.95], [-0.01, 2.34, 8.66], [2.12, 0.27, 9.24], [-0.0, 4.98, 10.02], [2.12, 3.06, 10.5], [2.12, 5.78, 12.23], [-0.02, 3.65, 12.62], [-0.08, 0.45, 14.05], [2.12, 2.58, 15.01], [-0.02, 4.35, 15.56], [2.12, 6.35, 15.99], [-0.05, 1.68, 16.7], [2.12, 3.72, 17.49], [-0.0, 5.75, 18.05], [2.12, 1.02, 18.7], [-0.0, 3.04, 19.39], [2.12, 5.04, 20.07], [0.0, 0.34, 20.75], [2.12, 2.37, 21.4], [0.0, 4.32, 22.08], [2.12, 6.4, 22.68], [0.0, 1.68, 23.43], [2.12, 3.7, 24.14], [0.0, 5.74, 24.57], [0.0, 9.07, 2.13], [2.12, 7.03, 2.56], [0.0, 11.7, 3.28], [2.12, 9.7, 4.03], [-0.0, 7.64, 4.62], [2.12, 12.36, 5.31], [0.01, 10.34, 5.95], [2.12, 8.35, 6.63], [-0.0, 13.02, 7.3], [2.12, 11.0, 7.98], [0.01, 9.03, 8.66], [2.12, 6.94, 9.24], [0.0, 11.67, 10.02], [2.12, 9.64, 10.69], [0.1, 7.59, 11.18], [2.12, 12.32, 12.03], [0.02, 10.34, 12.62], [0.08, 7.15, 14.05], [2.12, 9.25, 14.51], [0.02, 11.04, 15.56], [2.12, 13.02, 15.95], [0.05, 8.38, 16.7], [2.12, 10.39, 17.47], [0.0, 12.45, 18.05], [2.12, 7.71, 18.75], [0.0, 9.73, 19.39], [2.12, 11.72, 20.08], [-0.0, 7.04, 20.75], [2.12, 9.06, 21.38], [-0.0, 11.02, 22.08], [2.12, 13.07, 22.68], [-0.0, 8.37, 23.43], [2.12, 10.38, 24.13], [0.0, 12.43, 24.57], [2.12, 1.72, 12.76], [-0.09, 0.9, 11.18]], "top_of_the_easiest_route_A": [[2.12, 6.31, 0.65], [0.0, 4.24, 1.18], [0.0, 0.9, 25.52], [2.12, 2.97, 26.06], [2.12, 13.0, 0.65], [0.0, 10.93, 1.18], [0.0, 7.59, 25.52], [2.12, 9.66, 26.06], [0.0, 6.26, 0.69], [2.12, 4.11, 1.06], [2.12, 0.76, 25.64], [0.0, 2.92, 26.01], [0.0, 12.96, 0.69], [2.12, 10.8, 1.06], [2.12, 7.46, 25.64], [0.0, 9.61, 26.01], [2.12, 2.34, 2.08], [0.0, 0.32, 2.56], [2.12, 5.0, 3.24], [0.01, 3.01, 3.98], [2.13, 0.99, 4.61], [0.01, 5.67, 5.27], [2.13, 3.69, 5.97], [0.01, 1.67, 6.6], [2.13, 6.35, 7.25], [0.01, 4.36, 7.96], [2.13, 2.34, 8.57], [0.03, 0.33, 9.25], [2.14, 5.04, 9.94], [0.01, 3.01, 10.64], [2.15, 1.01, 11.22], [0.02, 5.7, 12.01], [2.11, 3.69, 12.37], [2.13, -0.03, 13.95], [0.02, 2.42, 14.58], [2.03, 4.53, 15.9], [-0.03, 6.36, 16.01], [2.1, 1.64, 16.76], [-0.03, 3.65, 17.47], [2.1, 5.73, 18.14], [-0.02, 1.0, 18.73], [2.1, 2.99, 19.48], [-0.02, 5.01, 20.09], [2.1, 0.32, 20.74], [-0.01, 2.32, 21.44], [2.11, 4.33, 22.1], [-0.01, 6.35, 22.72], [2.11, 1.65, 23.46], [-0.0, 3.67, 24.14], [2.11, 5.69, 24.62], [2.12, 9.03, 2.08], [0.0, 7.02, 2.56], [2.12, 11.69, 3.25], [0.01, 9.7, 3.98], [2.12, 7.68, 4.61], [0.01, 12.36, 5.27], [2.13, 10.38, 5.98], [0.02, 8.36, 6.61], [2.13, 13.04, 7.28], [0.02, 11.05, 7.95], [2.14, 9.04, 8.61], [0.02, 7.01, 9.26], [2.14, 11.71, 9.98], [0.04, 9.72, 10.62], [2.14, 7.69, 11.19], [0.03, 12.46, 12.01], [2.14, 10.35, 12.68], [2.09, 6.85, 13.96], [-0.26, 9.39, 14.43], [2.11, 10.98, 15.5], [-0.0, 13.08, 16.01], [2.08, 8.39, 16.67], [-0.02, 10.36, 17.46], [2.1, 12.38, 18.06], [-0.02, 7.7, 18.72], [2.1, 9.69, 19.45], [-0.02, 11.7, 20.09], [2.1, 7.03, 20.72], [-0.01, 9.01, 21.43], [2.11, 11.02, 22.09], [-0.01, 13.04, 22.72], [2.11, 8.35, 23.46], [-0.0, 10.36, 24.14], [2.11, 12.38, 24.62], [0.0, 2.38, 2.12], [2.12, 0.34, 2.56], [0.01, 5.01, 3.26], [2.12, 3.03, 4.01], [0.02, 0.96, 4.61], [2.12, 5.7, 5.29], [0.01, 3.67, 5.94], [2.13, 1.66, 6.61], [0.01, 6.36, 7.28], [2.13, 4.34, 7.93], [0.01, 2.36, 8.6], [2.14, 0.34, 9.27], [0.0, 5.01, 10.01], [2.13, 3.02, 10.55], [2.14, 5.81, 11.96], [-0.06, 3.64, 12.67], [-0.1, 0.23, 13.99], [2.3, 3.98, 14.22], [-0.11, 4.27, 15.57], [2.08, 6.47, 16.01], [0.03, 1.66, 16.61], [2.08, 3.57, 17.53], [0.0, 5.73, 18.07], [2.09, 0.96, 18.79], [-0.03, 2.99, 19.42], [2.1, 5.02, 20.11], [-0.01, 0.32, 20.77], [2.1, 2.34, 21.41], [-0.01, 4.3, 22.1], [2.11, 6.37, 22.69], [-0.01, 1.66, 23.45], [2.11, 3.69, 24.14], [-0.0, 5.72, 24.58], [0.0, 9.07, 2.12], [2.12, 7.04, 2.56], [0.0, 11.7, 3.26], [2.12, 9.72, 4.01], [0.0, 7.65, 4.6], [2.13, 12.38, 5.29], [0.02, 10.37, 5.94], [2.13, 8.36, 6.61], [0.02, 13.06, 7.29], [2.14, 11.03, 7.93], [0.03, 9.06, 8.62], [2.14, 7.01, 9.2], [0.04, 11.71, 9.96], [2.15, 9.67, 10.66], [0.09, 7.68, 11.14], [2.15, 12.45, 12.07], [0.13, 10.46, 12.56], [0.08, 6.56, 13.9], [2.05, 9.26, 14.44], [0.14, 11.06, 15.63], [2.12, 13.08, 15.97], [-0.09, 8.36, 16.68], [2.1, 10.32, 17.49], [-0.04, 12.42, 18.09], [2.1, 7.7, 18.77], [-0.0, 9.69, 19.4], [2.11, 11.69, 20.08], [-0.02, 7.01, 20.76], [2.1, 9.03, 21.4], [-0.01, 10.99, 22.1], [2.11, 13.06, 22.69], [-0.01, 8.35, 23.45], [2.11, 10.38, 24.15], [-0.0, 12.41, 24.58], [2.28, 1.7, 13.06], [-0.02, 0.98, 11.14]]}, "notes_on_the_results": {"doubts": ["For the Ti interstitial, at the boundary: in this narrow cell it can travel through its periodic image, by a closed row of displaced atoms or by leaving a part of itself behind, which is no lone defect's route. Such forms, and the hops whose proposed paths do so, were set aside. "]}, "run_times": ["search for forms and paths on the learned potential PET-MAD, 2 runs (153 atoms): 2,903 to 8,884 s each on 16 vCPUs (AMD EPYC, Intel Xeon).", "r²SCAN relaxations of forms, paths and saddles in the DFT code, 30 runs (153 atoms): 14 to 229 s each on one H100.", "force constants on the learned potential PET-MAD, from which DFT's optimiser starts, 20 runs (153 atoms): 35 to 98 s each on 8 vCPUs (AMD EPYC, Intel Xeon).", "search for forms and paths on the learned potential PET-MAD, 39 runs (129 to 153 atoms): 2 to 3,290 s each on 8 vCPUs (AMD EPYC, Intel Xeon).", "r²SCAN single point, with a search for lower electronic states, in the DFT code, 16 runs (129 to 433 atoms): 37 to 153 s each on one H100.", "PBEsol stresses of the perfect crystal, for its lattice, in the DFT code (2 atoms): 5 s on 16 vCPUs (AMD EPYC).", "PBEsol single point, with a search for lower electronic states, in the DFT code, 5 runs (129 to 153 atoms): 23 to 28 s each on one H100.", "RPBE stresses of the perfect crystal, for its lattice, in the DFT code (2 atoms): 5 s on 16 vCPUs (AMD EPYC).", "RPBE single point, with a search for lower electronic states, in the DFT code, 5 runs (129 to 153 atoms): 22 to 28 s each on one H100.", "r²SCAN single point, with a search for lower electronic states, in the DFT code, 2 runs (128 to 152 atoms): 316 to 600 s each on 16 vCPUs (AMD EPYC).", "PBEsol single point, with a search for lower electronic states, in the DFT code, 2 runs (128 to 152 atoms): 151 to 347 s each on 16 vCPUs (AMD EPYC).", "RPBE single point, with a search for lower electronic states, in the DFT code, 2 runs (128 to 152 atoms): 141 to 306 s each on 16 vCPUs (AMD EPYC).", "r²SCAN relaxations of forms, paths and saddles in the DFT code, 17 runs (129 atoms): 213 to 5,205 s each on 8 vCPUs (AMD EPYC, AMD EPYC 9755).", "r²SCAN relaxation (129 atoms): 220 s on 8 vCPUs (AMD EPYC 9755).", "r²SCAN relaxation (433 atoms): 22 s on one H100."]}